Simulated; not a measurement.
{"formula": "FePdBr4", "space_group": "I-4", "property": "relaxed structure and formation energy", "method": {"name": "r²SCAN+U+rVV10 (U = 2.5 eV on Fe)", "program": "dft", "known_error": "On oxides and halides with a U in our tests, it missed measured formation enthalpies by 0.03 eV per atom and volumes by 2% on average. Its competing phases and elements may have used any of our builds. Put on one zero, their energies agreed within 0.13 meV per atom in nine of ten, but about one magnetic run in fifty ended in another state."}, "notes": ["A learned potential took the relaxation's first steps, and DFT finished it. No distortion of lower symmetry was looked for, except any that an order of spins or orbitals brings, so the crystal may be unstable against one.", "The hull is built from a list of measured and predicted phases of these elements, in the same method. Most of those were relaxed by a learned potential and then loosely by DFT, which in a few left the potential's cell as it was.", "The energies of the metals with a U, and of O₂, F₂ and Cl₂, each have a shift that is fitted to measured formation enthalpies.", "Our list of phases has no other structure of this formula, so none was compared.", "Its gap is called direct or indirect in the zone of the magnetic cell, which is twice as large as the crystal's primitive cell and folds its bands.", "In our tests on five chlorides and bromides, the gap in r²SCAN with a U was up to 1.5 eV too narrow.", "r²SCAN+U+rVV10 can choose the wrong magnetic order, or give one to a crystal that really has none."], "caution": "Some of these results are doubtful; see the notes after them.", "structure": {"cell": {"a": 7.014, "c": 6.852}, "sites": [["Fe", "2a", 0, 0, 0], ["Pd", "2c", 0, 0.5, 0.25], ["Br", "8g", 0.1743, 0.1962, 0.2428]], "relaxed_in": "r²SCAN+U+rVV10 (U = 2.5 eV on Fe)", "before_relaxation": {"source": "a calculated one from the Alexandria database", "space_group": "I-4", "cell": {"a": 7.472, "c": 7.046}, "sites": [["Fe", "2a", 0, 0, 0], ["Pd", "2c", 0, 0.5, 0.25], ["Br", "8g", 0.1531, 0.2017, 0.2075]]}}, "values": {"formation_energy_eV_per_atom": -0.527, "energy_above_hull_meV_per_atom": 92, "band_gap_eV": 1.47, "gap_is_direct": false, "least_direct_gap_eV": 1.56, "density_g_per_cm3": 4.75, "volume_Å3_per_atom": 28.09, "magnetic_order": "antiferromagnetic", "kind_of_order_is_decided_in_this_method": true, "net_moment_μB_per_formula_unit": 0.0, "dimensions_of_bonding": 3, "is_polar": false, "nearest_neighbours_Å": {"Pd–Br": 2.46, "Fe–Br": 2.48}, "neighbours": {"Fe": "4 Br at 2.48 Å [FeBr₄ tetrahedron, angles 96 to 117°]", "Pd": "4 Br at 2.46 Å [PdBr₄ square]", "Br": "1 Pd at 2.46 Å and 1 Fe at 2.48 Å (Pd–Br–Fe 104°)"}, "shortest_distances_of_other_pairs_Å": {"Fe–Pd": 3.9}, "lowest_mixture_of_other_formulas": [{"formula": "FeBr2", "space_group": "P-3m1", "share_of_atoms": 0.5, "formation_energy_eV_per_atom": -0.838, "structure_is_from": "the Materials Project"}, {"formula": "PdBr2", "space_group": "P2_1/c", "share_of_atoms": 0.5, "formation_energy_eV_per_atom": -0.4, "structure_is_by_analogy": true}], "energy_above_that_mixture_meV_per_atom": 92}, "notes_on_the_results": {"notes": ["Through its 4 Br, Fe shares corners with 4 Pd. Through its 4 Br, Pd shares corners with 4 Fe.", "The formation energy is relative to Fe's fitted energy, fcc Pd (ferromagnetic in r²SCAN+rVV10, unlike the real metal; the moments lower that metal by about 10 meV per Pd atom) and solid Br₂.", "Occupations of the d shells' natural orbitals, out of 1 for each spin, with U = 2.5 eV on Fe: Fe, majority 1.00 × 2, 0.99 × 3 and minority 0.97, 0.11 × 2, 0.06 × 2.", "The electrons with a U may settle in several states, and this is the lowest that a search found in this cell."]}, "run_times": {"relaxation_and_ground_state": ["The learned potential PET-OMat, first guess at the structure, which DFT may not use (6 atoms): 8 s on 4 vCPUs (AMD EPYC).", "r²SCAN+U+rVV10 single point, 9 runs (spin-polarised): from 11 s (6 atoms, 45 k-points) to 50 s (6 atoms, 6×6×6 k-mesh) on 4 vCPUs (Intel Xeon), summing to 3.8 min.", "r²SCAN+U+rVV10 single point, 4 runs (spin-polarised): from 13 s (24 atoms, 16 k-points, light settings) to 28 s (12 atoms, 108 k-points) on 16 vCPUs (Intel Xeon), summing to 74 s.", "r²SCAN+U+rVV10 search for the lowest filling of the orbitals, 2 runs (spin-polarised, light settings): 55 s (12 atoms, 8 k-points) and 77 s (6 atoms, 16 k-points) on 4 vCPUs (Intel Xeon).", "r²SCAN+U+rVV10 relaxation (6 atoms, 45 k-points, spin-polarised, 7 steps): 28 s on 4 vCPUs (Intel Xeon).", "r²SCAN+U+rVV10 single point (6 atoms, 4×4×4 k-mesh, light settings): 25 s on 4 vCPUs (Intel Xeon).", "r²SCAN+U+rVV10 single point with band energies, 2 runs (12 atoms, 108 k-points, spin-polarised): 21 s (bands at 9 k-points) and 22 s (bands at 40 k-points) on 16 vCPUs (Intel Xeon).", "Together these used 59 vCPU-minutes."]}}